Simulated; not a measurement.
{"series": "Ions by the loss of H from CHBrₙI, in the gas", "what_changes": "the number of Br ligands, n", "about": "These values are gathered from the members' own records, and the series may have further members that aren't given here. A pair of members is compared in the methods that have both. The methods disagree on it if two put it in opposite orders, each by more than any stated margin, and it's otherwise too close to tell if one is within that margin. Signs are counted likewise. A percentage is null where the mean size is within the margin. Agreement between methods doesn't show that they're right.", "quantities": [{"quantity": "the threshold at 0 K of dissociative attachment, with the electron on what is lost, in eV", "methods_and_checks": ["A threshold is the least energy that an electron has to bring for the parts at rest, with no barrier or resonance calculated, and a negative one means that the step gives out energy. Single points in PySCF, in a triple-zeta basis with diffuse functions (quadruple zeta for CCSD(T)), on ωB97X-D3(BJ) structures, with a shared spin–orbit shift and, unless the value is vertical, zero-point energy. A member may never have been made. Each ion has the lowest form that any start reached. Other isomers weren't searched for, and may lie lower. Thresholds of attachment aren't checked against measurements."], "members": [{"member": "e⁻ + CHI → CI + H⁻", "note": "The methods disagree on the spin of CHI: the triplet is lower in PBE0-D3(BJ) and r²SCAN-D4, by up to 0.25 eV. The relaxed CHI is taken as the singlet in every method. In the reference determinant of CCSD(T), CHI is a mixture of spins (⟨S²⟩ is 0.48, against 0.00 for a pure singlet), which makes CCSD(T) less sure.", "ωB97M-V": 2.75, "PBE0-D3(BJ)": 2.76, "r²SCAN-D4": 2.61, "B2GP-PLYP-D3(BJ)": 2.87, "CCSD(T)": 2.69}, {"member": "e⁻ + CHBrI → CBrI + H⁻", "ωB97M-V": 3.07, "PBE0-D3(BJ)": 3.31, "r²SCAN-D4": 3.17, "B2GP-PLYP-D3(BJ)": 3.3, "CCSD(T)": 3.02}], "agreement": {"margin": 0.05, "all methods": {"on_each_member's_sign": {"agree": 2, "disagree": 0}, "on_each_pair's_order": {"agree": 1, "disagree": 0}}, "PBE0-D3(BJ) against ωB97M-V": {"on_each_member's_sign": {"agree": 2, "disagree": 0}, "on_each_pair's_order": {"agree": 1, "disagree": 0}, "mean_difference": 0.125, "mean_absolute_difference_as_percent_of_the_mean_size": 4.3, "mean_absolute_difference_in_changes_between_members_as_percent_of_their_mean_size": 71.9}, "r²SCAN-D4 against ωB97M-V": {"on_each_member's_sign": {"agree": 2, "disagree": 0}, "on_each_pair's_order": {"agree": 1, "disagree": 0}, "mean_difference": -0.02, "mean_absolute_difference_as_percent_of_the_mean_size": 4.1, "mean_absolute_difference_in_changes_between_members_as_percent_of_their_mean_size": 75.0}, "B2GP-PLYP-D3(BJ) against ωB97M-V": {"on_each_member's_sign": {"agree": 2, "disagree": 0}, "on_each_pair's_order": {"agree": 1, "disagree": 0}, "mean_difference": 0.175, "mean_absolute_difference_as_percent_of_the_mean_size": 6.0, "mean_absolute_difference_in_changes_between_members_as_percent_of_their_mean_size": 34.4}, "CCSD(T) against ωB97M-V": {"on_each_member's_sign": {"agree": 2, "disagree": 0}, "on_each_pair's_order": {"agree": 1, "disagree": 0}, "mean_difference": -0.055, "mean_absolute_difference_as_percent_of_the_mean_size": 1.9, "mean_absolute_difference_in_changes_between_members_as_percent_of_their_mean_size": 3.1}}}, {"quantity": "the threshold at 0 K of dissociative ionisation, in eV", "methods_and_checks": ["A threshold is the least energy that an electron has to bring for the parts at rest, with no barrier or resonance calculated, and a negative one means that the step gives out energy. Single points in PySCF, in a triple-zeta basis with diffuse functions (quadruple zeta for CCSD(T)), on ωB97X-D3(BJ) structures, with a shared spin–orbit shift and, unless the value is vertical, zero-point energy. A member may never have been made. Each ion has the lowest form that any start reached. Other isomers weren't searched for, and may lie lower. The check that follows covers only the members that are marked as within it. On 16 measured thresholds of dissociative ionisation (of halomethanes, three hydrides and three carbonyls), ωB97M-V is off by a mean of 0.25 eV (2.1%), which passes the limit of 3% that was set beforehand, as do its trends."], "members": [{"member": "e⁻ + CHI → CI⁺ + H + 2 e⁻", "note": "It's within the check. The methods disagree on the spin of CHI: the triplet is lower in PBE0-D3(BJ) and r²SCAN-D4, by up to 0.25 eV. The relaxed CHI is taken as the singlet in every method. In the reference determinant of CCSD(T), CHI is a mixture of spins (⟨S²⟩ is 0.48, against 0.00 for a pure singlet), which makes CCSD(T) less sure.", "ωB97M-V": 12.07, "PBE0-D3(BJ)": 12.07, "r²SCAN-D4": 12.01, "B2GP-PLYP-D3(BJ)": 11.84, "CCSD(T)": 11.79}, {"member": "e⁻ + CHBrI → CBrI⁺ + H + 2 e⁻", "ωB97M-V": 12.3, "PBE0-D3(BJ)": 12.18, "r²SCAN-D4": 12.09, "B2GP-PLYP-D3(BJ)": 12.1, "CCSD(T)": 12.21}], "agreement": {"margin": 0.05, "all methods": {"on_each_member's_sign": {"agree": 2, "disagree": 0}, "on_each_pair's_order": {"agree": 1, "disagree": 0}}, "PBE0-D3(BJ) against ωB97M-V": {"on_each_member's_sign": {"agree": 2, "disagree": 0}, "on_each_pair's_order": {"agree": 1, "disagree": 0}, "mean_difference": -0.06, "mean_absolute_difference_as_percent_of_the_mean_size": 0.5, "mean_absolute_difference_in_changes_between_members_as_percent_of_their_mean_size": 52.2}, "r²SCAN-D4 against ωB97M-V": {"on_each_member's_sign": {"agree": 2, "disagree": 0}, "on_each_pair's_order": {"agree": 1, "disagree": 0}, "mean_difference": -0.135, "mean_absolute_difference_as_percent_of_the_mean_size": 1.1, "mean_absolute_difference_in_changes_between_members_as_percent_of_their_mean_size": 65.2}, "B2GP-PLYP-D3(BJ) against ωB97M-V": {"on_each_member's_sign": {"agree": 2, "disagree": 0}, "on_each_pair's_order": {"agree": 1, "disagree": 0}, "mean_difference": -0.215, "mean_absolute_difference_as_percent_of_the_mean_size": 1.8, "mean_absolute_difference_in_changes_between_members_as_percent_of_their_mean_size": 13.0}, "CCSD(T) against ωB97M-V": {"on_each_member's_sign": {"agree": 2, "disagree": 0}, "on_each_pair's_order": {"agree": 1, "disagree": 0}, "mean_difference": -0.185, "mean_absolute_difference_as_percent_of_the_mean_size": 1.5, "mean_absolute_difference_in_changes_between_members_as_percent_of_their_mean_size": 82.6}}}, {"quantity": "the threshold at 0 K of dissociative attachment, with the electron on what remains, in eV", "methods_and_checks": ["A threshold is the least energy that an electron has to bring for the parts at rest, with no barrier or resonance calculated, and a negative one means that the step gives out energy. Single points in PySCF, in a triple-zeta basis with diffuse functions (quadruple zeta for CCSD(T)), on ωB97X-D3(BJ) structures, with a shared spin–orbit shift and, unless the value is vertical, zero-point energy. A member may never have been made. Each ion has the lowest form that any start reached. Other isomers weren't searched for, and may lie lower. Thresholds of attachment aren't checked against measurements."], "members": [{"member": "e⁻ + CHI → CI⁻ + H", "note": "The methods disagree on the spin of CHI: the triplet is lower in PBE0-D3(BJ) and r²SCAN-D4, by up to 0.25 eV. The relaxed CHI is taken as the singlet in every method. In the reference determinant of CCSD(T), CHI is a mixture of spins (⟨S²⟩ is 0.48, against 0.00 for a pure singlet), which makes CCSD(T) less sure.", "ωB97M-V": 1.76, "PBE0-D3(BJ)": 1.54, "r²SCAN-D4": 1.42, "B2GP-PLYP-D3(BJ)": 1.66, "CCSD(T)": 1.72}, {"member": "e⁻ + CHBrI → CBrI⁻ + H", "ωB97M-V": 1.77, "PBE0-D3(BJ)": 1.71, "r²SCAN-D4": 1.61, "B2GP-PLYP-D3(BJ)": 1.71, "CCSD(T)": 1.67}], "agreement": {"margin": 0.05, "all methods": {"on_each_member's_sign": {"agree": 2, "disagree": 0}, "on_each_pair's_order": {"agree": 0, "disagree": 0, "too_close_to_tell": 1}}, "PBE0-D3(BJ) against ωB97M-V": {"on_each_member's_sign": {"agree": 2, "disagree": 0}, "on_each_pair's_order": {"agree": 0, "disagree": 0, "too_close_to_tell": 1}, "mean_difference": -0.14, "mean_absolute_difference_as_percent_of_the_mean_size": 7.9, "mean_absolute_difference_in_changes_between_members_as_percent_of_their_mean_size": null}, "r²SCAN-D4 against ωB97M-V": {"on_each_member's_sign": {"agree": 2, "disagree": 0}, "on_each_pair's_order": {"agree": 0, "disagree": 0, "too_close_to_tell": 1}, "mean_difference": -0.25, "mean_absolute_difference_as_percent_of_the_mean_size": 14.2, "mean_absolute_difference_in_changes_between_members_as_percent_of_their_mean_size": null}, "B2GP-PLYP-D3(BJ) against ωB97M-V": {"on_each_member's_sign": {"agree": 2, "disagree": 0}, "on_each_pair's_order": {"agree": 0, "disagree": 0, "too_close_to_tell": 1}, "mean_difference": -0.08, "mean_absolute_difference_as_percent_of_the_mean_size": 4.5, "mean_absolute_difference_in_changes_between_members_as_percent_of_their_mean_size": null}, "CCSD(T) against ωB97M-V": {"on_each_member's_sign": {"agree": 2, "disagree": 0}, "on_each_pair's_order": {"agree": 0, "disagree": 0, "too_close_to_tell": 1}, "mean_difference": -0.07, "mean_absolute_difference_as_percent_of_the_mean_size": 4.0, "mean_absolute_difference_in_changes_between_members_as_percent_of_their_mean_size": null}}}]}